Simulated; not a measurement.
{"formula": "HfCuGa", "space_group": "P6_3/mmc", "property": "Bader charges", "method": {"name": "r²SCAN, with Bader's analysis of the density", "program": "our DFT code", "known_error": "In our tests on over 100 crystals, our DFT code's and VASP's mean charges of an element differed by 0.01 e in the median, and by about 0.3 e at most, in perchlorates, where our DFT code's match a calculation with all the electrons."}, "notes": ["A Bader charge is not an oxidation state: in a salt it's usually smaller, and in an alloy it also counts how the atoms share the space.", "Our own script averages the atoms' charges, and gives any maximum of the density on a bond between two like atoms of a non-metal or metalloid to those atoms.", "Electrons between the atoms, as in an electride, count as an atom's unless the density has a maximum there.", "The values leave out spin–orbit coupling.", "The remaining notes are on the crystal's structure and ground state.", "A real form can lie above another if it is made at high pressure or temperature. DFT can also misrank two forms, as r²SCAN puts rutile above anatase, and hcp Co above bcc."], "caution": "The crystal's structure or ground state is in some doubt; see the notes after the results.", "structure": {"cell": {"a": 4.189, "c": 6.306}, "sites": [["Hf", "2a", 0, 0, 0], ["Cu", "2c", "1/3", "2/3", 0.25], ["Ga", "2d", "1/3", "2/3", 0.75]], "relaxed_in": "r²SCAN", "starting_structure": "a calculated one from the Materials Project"}, "values": {"mean_charges_e": {"Hf": 1.48, "Cu": -0.78, "Ga": -0.7}, "mean_basin_volumes_Å3": {"Hf": 14.7, "Cu": 15.7, "Ga": 17.6}}, "ground_state": {"method": "r²SCAN", "program": "our DFT code", "energy_above_hull_meV_per_atom": 44, "magnetic_order": "none"}, "notes_on_the_results": {"notes": ["The remaining notes are on the crystal's structure and ground state.", "The crystal lies 44 meV per atom above another structure of this formula, one from Alexandria in space group P6_3mc."]}, "run_times": {"this_property": ["Our DFT code, r²SCAN single point with Bader charges (6 atoms, 1,152 k-points): 24 s on 4 vCPUs (Intel Xeon)."]}}